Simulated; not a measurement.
{"material": "amorphous Y₀.₈Ti₀.₂O₁.₆ on GaN", "family": "amorphous insulators on GaN and silicon carbide", "design": {"channel": "GaN", "host": "Y", "guest": "Ti", "share": 0.2, "nitrogen": 0}, "what": "one periodic stack of amorphous Y₀.₈Ti₀.₂O₁.₆ and GaN(0001), with two interfaces", "formula": "Ga120Ti8Y32H18N120O73", "method": "Quenched from the melt with the learned potential PET-MAD, and partly relaxed in r²SCAN with the channel's inner planes held. The barriers use this stack's line-up, HSE06 edges for the channel, and dielectric-dependent PBE0 edges for the vibrating glass. The channel is two mirrored halves, whose backs are capped with hydrogen and face each other across a gap.", "check_against_measurements": {"summary": "Barriers for holes were compared with 18 photoemission values from three groups, mostly of simple oxides on GaN. A change of insulator within one group's values was 0.63 eV off, against 1.03 eV for predicting no change, but among the metal oxides alone it was hardly better than predicting no change. Barriers for electrons failed the same check (1.6 eV off, no better than no change), and oxynitrides, the interface's own dipole and the other properties are unchecked.", "properties": {"barrier for holes": {"bar": "missed, with an error in a change of 0.63 eV, where 0.5 was allowed and predicting no change gives 1.03", "least_change_taken_as_resolved": "0.65 eV"}}, "failed": {"barrier for electrons": "an error in a change of 1.63 eV, against a bar of 0.50 and 1.60 for predicting no change"}}, "known_limit": "Against 12 measured cases on GaN and SiC, ten of this method's conduction edges were within about 0.8 eV, as often high as low. MgO's was about 3 eV too low, and that of an oxide of Al and Ti 1.5 eV too high. So a change in the barrier for electrons between insulators was no better than predicting none.", "caveats": ["By our own rule, a cell is partly crystallised if its cations' strongest Bragg peak is over half a perfect crystal's. Glassy ones have 0.15 to 0.4 of it, and some lie between.", "The hybrid's gaps of these glasses can miss those of real films by about 2 eV either way. Silica's is 9.9 eV against a measured 8.9 (Afanas'ev and Stesmans, 2000), and MgO's barriers on GaN are 2.3 eV for holes and 0.1 for electrons, against a measured 1.2 and 2.8 (Supardan and colleagues, 2019)."], "quench_ps": 13.8, "partly_crystallised": false, "strongest_bragg_peak_of_the_cations": 0.24, "barriers_ev": {"electrons": 1.328, "holes": 1.022}, "r2scan_gap_at_one_k_point_ev": 2.384, "largest_force_left_ev_angstrom": 0.332, "structure_from_learned_potential": {"lattice_angstrom": [[9.567, 5.524, 0.0], [-9.567, 5.524, 0.0], [0.0, 0.0, 45.918]], "sites_fractional": [["Ga", 0.999, 0.5057, 0.6117], ["Ga", 0.1678, 0.8387, 0.6085], ["Ga", 0.0032, 0.0068, 0.6112], ["Ga", 0.1759, 0.3399, 0.6136], ["Ga", 0.3346, 0.6688, 0.6034], ["Ga", 0.3316, 0.1674, 0.6112], ["Ga", 0.508, 0.5118, 0.6113], ["Ga", 0.6738, 0.8427, 0.6143], ["Ga", 0.5016, 0.0027, 0.6133], ["Ga", 0.6638, 0.3423, 0.6109], ["Ga", 0.838, 0.676, 0.6098], ["Ga", 0.8407, 0.1735, 0.6124], ["N", 0.1671, 0.6686, 0.5962], ["N", 0.3389, 0.0035, 0.597], ["N", 0.1686, 0.1727, 0.5971], ["N", 0.3389, 0.505, 0.5963], ["N", 0.5039, 0.8377, 0.5984], ["N", 0.4966, 0.3383, 0.5968], ["N", 0.6727, 0.6788, 0.597], ["N", 0.8345, 0.0058, 0.5973], ["N", 0.6688, 0.1716, 0.5992], ["N", 0.8341, 0.5053, 0.5969], ["N", 0.0035, 0.8419, 0.5957], ["N", 0.0064, 0.3416, 0.5984], ["Ga", 0.1649, 0.6663, 0.5534], ["Ga", 0.335, 0.0013, 0.5546], ["Ga", 0.1668, 0.1674, 0.5549], ["Ga", 0.3337, 0.498, 0.5538], ["Ga", 0.5033, 0.8362, 0.5544], ["Ga", 0.4993, 0.3337, 0.5546], ["Ga", 0.6673, 0.6686, 0.5548], ["Ga", 0.8334, 0.0006, 0.5551], ["Ga", 0.6673, 0.1674, 0.5556], ["Ga", 0.8333, 0.5005, 0.5545], ["Ga", 0.9998, 0.8348, 0.5539], ["Ga", 0.0012, 0.3342, 0.5555], ["N", 0.0, 0.5, 0.5405], ["N", 0.1667, 0.8333, 0.5405], ["N", 0.0, 0.0, 0.5405], ["N", 0.1667, 0.3333, 0.5405], ["N", 0.3333, 0.6667, 0.5405], ["N", 0.3333, 0.1667, 0.5405], ["N", 0.5, 0.5, 0.5405], ["N", 0.6667, 0.8333, 0.5405], ["N", 0.5, 0.0, 0.5405], ["N", 0.6667, 0.3333, 0.5405], ["N", 0.8333, 0.6667, 0.5405], ["N", 0.8333, 0.1667, 0.5405], ["Ga", 0.0, 0.5, 0.4979], ["Ga", 0.1667, 0.8333, 0.4979], ["Ga", 0.0, 0.0, 0.4979], ["Ga", 0.1667, 0.3333, 0.4979], ["Ga", 0.3333, 0.6667, 0.4979], ["Ga", 0.3333, 0.1667, 0.4979], ["Ga", 0.5, 0.5, 0.4979], ["Ga", 0.6667, 0.8333, 0.4979], ["Ga", 0.5, 0.0, 0.4979], ["Ga", 0.6667, 0.3333, 0.4979], ["Ga", 0.8333, 0.6667, 0.4979], ["Ga", 0.8333, 0.1667, 0.4979], ["N", 0.1667, 0.6667, 0.484], ["N", 0.3333, 1.0, 0.484], ["N", 0.1667, 0.1667, 0.484], ["N", 0.3333, 0.5, 0.484], ["N", 0.5, 0.8333, 0.484], ["N", 0.5, 0.3333, 0.484], ["N", 0.6667, 0.6667, 0.484], ["N", 0.8333, 1.0, 0.484], ["N", 0.6667, 0.1667, 0.484], ["N", 0.8333, 0.5, 0.484], ["N", 0.0, 0.8333, 0.484], ["N", 1.0, 0.3333, 0.484], ["Ga", 0.1667, 0.6667, 0.4414], ["Ga", 0.3333, 1.0, 0.4414], ["Ga", 0.1667, 0.1667, 0.4414], ["Ga", 0.3333, 0.5, 0.4414], ["Ga", 0.5, 0.8333, 0.4414], ["Ga", 0.5, 0.3333, 0.4414], ["Ga", 0.6667, 0.6667, 0.4414], ["Ga", 0.8333, 1.0, 0.4414], ["Ga", 0.6667, 0.1667, 0.4414], ["Ga", 0.8333, 0.5, 0.4414], ["Ga", 0.0, 0.8333, 0.4414], ["Ga", 1.0, 0.3333, 0.4414], ["N", 0.0, 0.5, 0.4274], ["N", 0.1667, 0.8333, 0.4274], ["N", 0.0, 0.0, 0.4274], ["N", 0.1667, 0.3333, 0.4274], ["N", 0.3333, 0.6667, 0.4274], ["N", 0.3333, 0.1667, 0.4274], ["N", 0.5, 0.5, 0.4274], ["N", 0.6667, 0.8333, 0.4274], ["N", 0.5, 0.0, 0.4274], ["N", 0.6667, 0.3333, 0.4274], ["N", 0.8333, 0.6667, 0.4274], ["N", 0.8333, 0.1667, 0.4274], ["Ga", 0.0, 0.5, 0.3848], ["Ga", 0.1667, 0.8333, 0.3848], ["Ga", 0.0, 0.0, 0.3848], ["Ga", 0.1667, 0.3333, 0.3848], ["Ga", 0.3333, 0.6667, 0.3848], ["Ga", 0.3333, 0.1667, 0.3848], ["Ga", 0.5, 0.5, 0.3848], ["Ga", 0.6667, 0.8333, 0.3848], ["Ga", 0.5, 0.0, 0.3848], ["Ga", 0.6667, 0.3333, 0.3848], ["Ga", 0.8333, 0.6667, 0.3848], ["Ga", 0.8333, 0.1667, 0.3848], ["N", 0.1667, 0.6667, 0.3709], ["N", 0.3333, 1.0, 0.3709], ["N", 0.1667, 0.1667, 0.3709], ["N", 0.3333, 0.5, 0.3709], ["N", 0.5, 0.8333, 0.3709], ["N", 0.5, 0.3333, 0.3709], ["N", 0.6667, 0.6667, 0.3709], ["N", 0.8333, 1.0, 0.3709], ["N", 0.6667, 0.1667, 0.3709], ["N", 0.8333, 0.5, 0.3709], ["N", 0.0, 0.8333, 0.3709], ["N", 1.0, 0.3333, 0.3709], ["H", 0.3333, 1.0, 0.3486], ["H", 0.1667, 0.1667, 0.3486], ["H", 0.3333, 0.5, 0.3486], ["H", 0.5, 0.8333, 0.3486], ["H", 0.6667, 0.6667, 0.3486], ["H", 0.6667, 0.1667, 0.3486], ["H", 0.8333, 0.5, 0.3486], ["H", 0.0, 0.8333, 0.3486], ["H", 1.0, 0.3333, 0.3486], ["Ga", 0.001, 0.4983, 0.9981], ["Ga", 0.1683, 0.8314, 0.0001], ["Ga", 0.0042, 0.999, 0.0007], ["Ga", 0.1641, 0.3299, 0.9995], ["Ga", 0.3333, 0.6668, 0.0017], ["Ga", 0.3421, 0.1641, 0.9989], ["Ga", 0.5031, 0.4966, 0.0021], ["Ga", 0.6625, 0.8276, 0.0014], ["Ga", 0.4991, 0.9936, 0.0017], ["Ga", 0.6699, 0.3321, 0.9984], ["Ga", 0.8378, 0.6664, 0.0018], ["Ga", 0.832, 0.1631, 0.9998], ["N", 0.1651, 0.6631, 0.0141], ["N", 0.3338, 0.9966, 0.0144], ["N", 0.1725, 0.1668, 0.013], ["N", 0.3332, 0.4972, 0.0134], ["N", 0.4994, 0.8292, 0.0158], ["N", 0.5041, 0.3305, 0.0142], ["N", 0.6686, 0.6649, 0.0147], ["N", 0.8338, 0.996, 0.0134], ["N", 0.6662, 0.1645, 0.0135], ["N", 0.8352, 0.4964, 0.0136], ["N", 0.0033, 0.8339, 0.0148], ["N", 0.9992, 0.3309, 0.0134], ["Ga", 0.1658, 0.666, 0.0565], ["Ga", 0.333, 0.9996, 0.0566], ["Ga", 0.1681, 0.167, 0.056], ["Ga", 0.333, 0.4994, 0.0564], ["Ga", 0.4999, 0.8328, 0.0575], ["Ga", 0.5009, 0.3323, 0.0565], ["Ga", 0.6671, 0.6667, 0.0571], ["Ga", 0.8337, 0.9999, 0.0563], ["Ga", 0.6668, 0.1669, 0.0562], ["Ga", 0.8337, 0.4987, 0.0562], ["Ga", 0.0008, 0.8336, 0.0569], ["Ga", 0.0001, 0.3336, 0.0561], ["N", 0.0, 0.5, 0.0705], ["N", 0.1667, 0.8333, 0.0705], ["N", 0.0, 0.0, 0.0705], ["N", 0.1667, 0.3333, 0.0705], ["N", 0.3333, 0.6667, 0.0705], ["N", 0.3333, 0.1667, 0.0705], ["N", 0.5, 0.5, 0.0705], ["N", 0.6667, 0.8333, 0.0705], ["N", 0.5, 0.0, 0.0705], ["N", 0.6667, 0.3333, 0.0705], ["N", 0.8333, 0.6667, 0.0705], ["N", 0.8333, 0.1667, 0.0705], ["Ga", 0.0, 0.5, 0.1131], ["Ga", 0.1667, 0.8333, 0.1131], ["Ga", 0.0, 0.0, 0.1131], ["Ga", 0.1667, 0.3333, 0.1131], ["Ga", 0.3333, 0.6667, 0.1131], ["Ga", 0.3333, 0.1667, 0.1131], ["Ga", 0.5, 0.5, 0.1131], ["Ga", 0.6667, 0.8333, 0.1131], ["Ga", 0.5, 0.0, 0.1131], ["Ga", 0.6667, 0.3333, 0.1131], ["Ga", 0.8333, 0.6667, 0.1131], ["Ga", 0.8333, 0.1667, 0.1131], ["N", 0.1667, 0.6667, 0.1271], ["N", 0.3333, 1.0, 0.1271], ["N", 0.1667, 0.1667, 0.1271], ["N", 0.3333, 0.5, 0.1271], ["N", 0.5, 0.8333, 0.1271], ["N", 0.5, 0.3333, 0.1271], ["N", 0.6667, 0.6667, 0.1271], ["N", 0.8333, 1.0, 0.1271], ["N", 0.6667, 0.1667, 0.1271], ["N", 0.8333, 0.5, 0.1271], ["N", 0.0, 0.8333, 0.1271], ["N", 1.0, 0.3333, 0.1271], ["Ga", 0.1667, 0.6667, 0.1697], ["Ga", 0.3333, 1.0, 0.1697], ["Ga", 0.1667, 0.1667, 0.1697], ["Ga", 0.3333, 0.5, 0.1697], ["Ga", 0.5, 0.8333, 0.1697], ["Ga", 0.5, 0.3333, 0.1697], ["Ga", 0.6667, 0.6667, 0.1697], ["Ga", 0.8333, 1.0, 0.1697], ["Ga", 0.6667, 0.1667, 0.1697], ["Ga", 0.8333, 0.5, 0.1697], ["Ga", 0.0, 0.8333, 0.1697], ["Ga", 1.0, 0.3333, 0.1697], ["N", 0.0, 0.5, 0.1836], ["N", 0.1667, 0.8333, 0.1836], ["N", 0.0, 0.0, 0.1836], ["N", 0.1667, 0.3333, 0.1836], ["N", 0.3333, 0.6667, 0.1836], ["N", 0.3333, 0.1667, 0.1836], ["N", 0.5, 0.5, 0.1836], ["N", 0.6667, 0.8333, 0.1836], ["N", 0.5, 0.0, 0.1836], ["N", 0.6667, 0.3333, 0.1836], ["N", 0.8333, 0.6667, 0.1836], ["N", 0.8333, 0.1667, 0.1836], ["Ga", 0.0, 0.5, 0.2262], ["Ga", 0.1667, 0.8333, 0.2262], ["Ga", 0.0, 0.0, 0.2262], ["Ga", 0.1667, 0.3333, 0.2262], ["Ga", 0.3333, 0.6667, 0.2262], ["Ga", 0.3333, 0.1667, 0.2262], ["Ga", 0.5, 0.5, 0.2262], ["Ga", 0.6667, 0.8333, 0.2262], ["Ga", 0.5, 0.0, 0.2262], ["Ga", 0.6667, 0.3333, 0.2262], ["Ga", 0.8333, 0.6667, 0.2262], ["Ga", 0.8333, 0.1667, 0.2262], ["N", 0.1667, 0.6667, 0.2402], ["N", 0.3333, 1.0, 0.2402], ["N", 0.1667, 0.1667, 0.2402], ["N", 0.3333, 0.5, 0.2402], ["N", 0.5, 0.8333, 0.2402], ["N", 0.5, 0.3333, 0.2402], ["N", 0.6667, 0.6667, 0.2402], ["N", 0.8333, 1.0, 0.2402], ["N", 0.6667, 0.1667, 0.2402], ["N", 0.8333, 0.5, 0.2402], ["N", 0.0, 0.8333, 0.2402], ["N", 1.0, 0.3333, 0.2402], ["H", 0.3333, 1.0, 0.2624], ["H", 0.1667, 0.1667, 0.2624], ["H", 0.3333, 0.5, 0.2624], ["H", 0.5, 0.8333, 0.2624], ["H", 0.6667, 0.6667, 0.2624], ["H", 0.6667, 0.1667, 0.2624], ["H", 0.8333, 0.5, 0.2624], ["H", 0.0, 0.8333, 0.2624], ["H", 1.0, 0.3333, 0.2624], ["O", 0.6057, 0.7383, 0.8525], ["O", 0.0638, 0.7299, 0.8973], ["Ti", 0.6185, 0.7264, 0.813], ["Y", 0.2999, 0.9769, 0.6797], ["O", 0.9486, 0.3754, 0.7639], ["Y", 0.7788, 0.0954, 0.869], ["O", 0.8277, 0.1544, 0.9598], ["O", 0.5667, 0.9885, 0.8541], ["O", 0.836, 0.4639, 0.8474], ["O", 0.1992, 0.0683, 0.8474], ["O", 0.7547, 0.6855, 0.8183], ["Y", 0.0516, 0.381, 0.6779], ["O", 0.6427, 0.9674, 0.9121], ["O", 0.9969, 0.528, 0.6524], ["O", 0.5616, 0.4891, 0.7109], ["O", 0.8127, 0.7927, 0.9108], ["O", 0.8568, 0.1878, 0.6528], ["O", 0.6433, 0.1419, 0.7638], ["O", 0.1203, 0.4867, 0.897], ["Y", 0.5483, 0.4731, 0.7566], ["O", 0.3595, 0.9915, 0.7905], ["O", 0.1569, 0.8176, 0.9604], ["O", 0.4885, 0.5671, 0.795], ["O", 0.9627, 0.1129, 0.7583], ["O", 0.6613, 0.5046, 0.8896], ["Ti", 0.553, 0.8897, 0.6855], ["O", 0.0144, 0.0036, 0.9597], ["Y", 0.44, 0.0865, 0.743], ["Y", 0.0506, 0.5981, 0.8571], ["Y", 0.9421, 0.317, 0.9287], ["O", 0.8462, 0.6714, 0.9622], ["O", 0.8151, 0.1748, 0.8221], ["O", 0.4591, 0.6814, 0.9109], ["Ti", 0.8869, 0.0363, 0.6779], ["Y", 0.3372, 0.6532, 0.7303], ["O", 0.7056, 0.0379, 0.7003], ["O", 0.3121, 0.4497, 0.7484], ["O", 0.0131, 0.7359, 0.824], ["Y", 0.3438, 0.1702, 0.8081], ["Y", 0.5553, 0.1414, 0.9319], ["O", 0.0827, 0.5205, 0.8153], ["O", 0.4508, 0.1569, 0.8943], ["Y", 0.7775, 0.7056, 0.8672], ["Y", 0.848, 0.3802, 0.8033], ["O", 0.4953, 0.1813, 0.6998], ["Y", 0.1817, 0.2222, 0.745], ["Ti", 0.9024, 0.7061, 0.7921], ["O", 0.759, 0.2541, 0.8984], ["O", 0.3108, 0.5405, 0.8493], ["Y", 0.6361, 0.3178, 0.8675], ["Y", 0.4591, 0.343, 0.6739], ["Y", 0.2776, 0.9576, 0.8786], ["Y", 0.2492, 0.4757, 0.7966], ["Y", 0.8206, 0.9728, 0.9357], ["Y", 0.007, 0.865, 0.7301], ["Y", 0.6936, 0.679, 0.6831], ["Y", 0.8324, 0.1812, 0.7385], ["Y", 0.3545, 0.5059, 0.9386], ["O", 0.4139, 0.8898, 0.7107], ["Y", 0.4397, 0.7726, 0.8694], ["O", 0.0127, 0.4973, 0.9576], ["Ti", 0.2065, 0.4067, 0.8743], ["O", 0.6358, 0.8217, 0.9612], ["O", 0.6754, 0.337, 0.9574], ["O", 0.3215, 0.1472, 0.6508], ["O", 0.9644, 0.1425, 0.9039], ["O", 0.2107, 0.3764, 0.6521], ["O", 0.117, 0.7974, 0.7002], ["O", 0.7797, 0.5258, 0.7746], ["O", 0.6824, 0.8675, 0.655], ["O", 0.137, 0.5454, 0.7112], ["O", 0.1541, 0.8209, 0.6477], ["Ti", 0.0682, 0.0845, 0.8697], ["O", 0.1827, 0.234, 0.7949], ["O", 0.0473, 0.7241, 0.7642], ["O", 0.4935, 0.9685, 0.9619], ["O", 0.6413, 0.3503, 0.6502], ["O", 0.1635, 0.3287, 0.9585], ["O", 0.2153, 0.0515, 0.7269], ["O", 0.2881, 0.3503, 0.9019], ["O", 0.3195, 0.6852, 0.7765], ["O", 0.8666, 0.6347, 0.7036], ["O", 0.5098, 0.4929, 0.9616], ["O", 0.0079, 0.1861, 0.7022], ["Y", 0.0012, 0.825, 0.9325], ["O", 0.6791, 0.9006, 0.7987], ["Y", 0.9315, 0.0561, 0.8017], ["Y", 0.2074, 0.7668, 0.7989], ["O", 0.3642, 0.8564, 0.9101], ["O", 0.5254, 0.7286, 0.702], ["O", 0.9253, 0.8683, 0.7779], ["O", 0.8489, 0.3386, 0.7059], ["O", 0.3639, 0.1615, 0.9589], ["Y", 0.6852, 0.2162, 0.6756], ["Ti", 0.9956, 0.6841, 0.6705], ["Ti", 0.5038, 0.8365, 0.9362], ["O", 0.0914, 0.252, 0.8533], ["O", 0.8573, 0.891, 0.7023], ["O", 0.535, 0.5382, 0.6503], ["O", 0.9927, 0.0222, 0.6507], ["O", 0.1259, 0.012, 0.9019], ["O", 0.4179, 0.2563, 0.764], ["Y", 0.9528, 0.5307, 0.7338], ["O", 0.9023, 0.9687, 0.8535], ["Y", 0.6833, 0.5213, 0.9362], ["O", 0.3386, 0.6747, 0.9608], ["Y", 0.2049, 0.173, 0.9356], ["Y", 0.1754, 0.6753, 0.9316], ["Y", 0.5831, 0.0447, 0.8072], ["O", 0.5565, 0.2339, 0.824], ["O", 0.2679, 0.7923, 0.8482], ["O", 0.4984, 0.9857, 0.6546], ["O", 0.8606, 0.7007, 0.6496]]}, "structure_after_r2scan": {"lattice_angstrom": [[9.567, 5.524, 0.0], [-9.567, 5.524, 0.0], [0.0, 0.0, 45.918]], "sites_fractional": [["Ga", 0.9948, 0.5024, 0.6117], ["Ga", 0.1635, 0.8343, 0.609], ["Ga", 0.9991, 0.0047, 0.6113], ["Ga", 0.1706, 0.3378, 0.6134], ["Ga", 0.3311, 0.6659, 0.6038], ["Ga", 0.3272, 0.1644, 0.6111], ["Ga", 0.5043, 0.5079, 0.6112], ["Ga", 0.6695, 0.8394, 0.6139], ["Ga", 0.4969, 0.9992, 0.6129], ["Ga", 0.66, 0.3388, 0.6111], ["Ga", 0.8348, 0.6731, 0.6104], ["Ga", 0.8356, 0.1704, 0.6123], ["N", 0.1635, 0.6653, 0.5963], ["N", 0.3339, 0.9999, 0.597], ["N", 0.1645, 0.1704, 0.5971], ["N", 0.3357, 0.5023, 0.5964], ["N", 0.5004, 0.835, 0.5981], ["N", 0.4933, 0.335, 0.5967], ["N", 0.6696, 0.6756, 0.5972], ["N", 0.8307, 0.0033, 0.5973], ["N", 0.6644, 0.1685, 0.599], ["N", 0.8302, 0.5029, 0.597], ["N", 0.0001, 0.8394, 0.5962], ["N", 0.0014, 0.3384, 0.5982], ["Ga", 0.1645, 0.666, 0.5535], ["Ga", 0.3342, 0.0008, 0.5547], ["Ga", 0.1662, 0.1672, 0.555], ["Ga", 0.3334, 0.4978, 0.5539], ["Ga", 0.5026, 0.8357, 0.5545], ["Ga", 0.4988, 0.3333, 0.5547], ["Ga", 0.6672, 0.6684, 0.5549], ["Ga", 0.833, 0.0004, 0.5551], ["Ga", 0.6668, 0.1671, 0.5557], ["Ga", 0.8327, 0.5002, 0.5547], ["Ga", 0.9994, 0.8346, 0.5542], ["Ga", 0.0005, 0.3338, 0.5555], ["N", 0.0, 0.5, 0.5405], ["N", 0.1667, 0.8333, 0.5405], ["N", 0.0, 0.0, 0.5405], ["N", 0.1667, 0.3333, 0.5405], ["N", 0.3333, 0.6667, 0.5405], ["N", 0.3333, 0.1667, 0.5405], ["N", 0.5, 0.5, 0.5405], ["N", 0.6667, 0.8333, 0.5405], ["N", 0.5, 0.0, 0.5405], ["N", 0.6667, 0.3333, 0.5405], ["N", 0.8333, 0.6667, 0.5405], ["N", 0.8333, 0.1667, 0.5405], ["Ga", 0.0, 0.5, 0.4979], ["Ga", 0.1667, 0.8333, 0.4979], ["Ga", 0.0, 0.0, 0.4979], ["Ga", 0.1667, 0.3333, 0.4979], ["Ga", 0.3333, 0.6667, 0.4979], ["Ga", 0.3333, 0.1667, 0.4979], ["Ga", 0.5, 0.5, 0.4979], ["Ga", 0.6667, 0.8333, 0.4979], ["Ga", 0.5, 0.0, 0.4979], ["Ga", 0.6667, 0.3333, 0.4979], ["Ga", 0.8333, 0.6667, 0.4979], ["Ga", 0.8333, 0.1667, 0.4979], ["N", 0.1667, 0.6667, 0.484], ["N", 0.3333, 1.0, 0.484], ["N", 0.1667, 0.1667, 0.484], ["N", 0.3333, 0.5, 0.484], ["N", 0.5, 0.8333, 0.484], ["N", 0.5, 0.3333, 0.484], ["N", 0.6667, 0.6667, 0.484], ["N", 0.8333, 1.0, 0.484], ["N", 0.6667, 0.1667, 0.484], ["N", 0.8333, 0.5, 0.484], ["N", 0.0, 0.8333, 0.484], ["N", 1.0, 0.3333, 0.484], ["Ga", 0.1667, 0.6667, 0.4414], ["Ga", 0.3333, 1.0, 0.4414], ["Ga", 0.1667, 0.1667, 0.4414], ["Ga", 0.3333, 0.5, 0.4414], ["Ga", 0.5, 0.8333, 0.4414], ["Ga", 0.5, 0.3333, 0.4414], ["Ga", 0.6667, 0.6667, 0.4414], ["Ga", 0.8333, 1.0, 0.4414], ["Ga", 0.6667, 0.1667, 0.4414], ["Ga", 0.8333, 0.5, 0.4414], ["Ga", 0.0, 0.8333, 0.4414], ["Ga", 1.0, 0.3333, 0.4414], ["N", 0.0, 0.5, 0.4274], ["N", 0.1667, 0.8333, 0.4274], ["N", 0.0, 0.0, 0.4274], ["N", 0.1667, 0.3333, 0.4274], ["N", 0.3333, 0.6667, 0.4274], ["N", 0.3333, 0.1667, 0.4274], ["N", 0.5, 0.5, 0.4274], ["N", 0.6667, 0.8333, 0.4274], ["N", 0.5, 0.0, 0.4274], ["N", 0.6667, 0.3333, 0.4274], ["N", 0.8333, 0.6667, 0.4274], ["N", 0.8333, 0.1667, 0.4274], ["Ga", 0.0, 0.5, 0.3848], ["Ga", 0.1667, 0.8333, 0.3848], ["Ga", 0.0, 0.0, 0.3848], ["Ga", 0.1667, 0.3333, 0.3848], ["Ga", 0.3333, 0.6667, 0.3848], ["Ga", 0.3333, 0.1667, 0.3848], ["Ga", 0.5, 0.5, 0.3848], ["Ga", 0.6667, 0.8333, 0.3848], ["Ga", 0.5, 0.0, 0.3848], ["Ga", 0.6667, 0.3333, 0.3848], ["Ga", 0.8333, 0.6667, 0.3848], ["Ga", 0.8333, 0.1667, 0.3848], ["N", 0.1667, 0.6667, 0.3709], ["N", 0.3333, 1.0, 0.3709], ["N", 0.1667, 0.1667, 0.3709], ["N", 0.3333, 0.5, 0.3709], ["N", 0.5, 0.8333, 0.3709], ["N", 0.5, 0.3333, 0.3709], ["N", 0.6667, 0.6667, 0.3709], ["N", 0.8333, 1.0, 0.3709], ["N", 0.6667, 0.1667, 0.3709], ["N", 0.8333, 0.5, 0.3709], ["N", 0.0, 0.8333, 0.3709], ["N", 1.0, 0.3333, 0.3709], ["H", 0.3333, 1.0, 0.3486], ["H", 0.1667, 0.1667, 0.3486], ["H", 0.3333, 0.5, 0.3486], ["H", 0.5, 0.8333, 0.3486], ["H", 0.6667, 0.6667, 0.3486], ["H", 0.6667, 0.1667, 0.3486], ["H", 0.8333, 0.5, 0.3486], ["H", 0.0, 0.8333, 0.3486], ["H", 1.0, 0.3333, 0.3486], ["Ga", 0.0024, 0.4991, 0.9978], ["Ga", 0.1684, 0.8308, 0.9993], ["Ga", 0.0026, 0.9988, 0.9998], ["Ga", 0.1644, 0.3289, 0.0005], ["Ga", 0.3339, 0.6702, 0.003], ["Ga", 0.339, 0.1643, 0.9992], ["Ga", 0.5065, 0.4978, 0.0016], ["Ga", 0.6622, 0.8285, 0.0003], ["Ga", 0.502, 0.9967, 0.0014], ["Ga", 0.6711, 0.3336, 0.997], ["Ga", 0.8382, 0.666, 0.0013], ["Ga", 0.8329, 0.1626, 0.9994], ["N", 0.1643, 0.6637, 0.0145], ["N", 0.3347, 0.997, 0.0138], ["N", 0.1705, 0.1646, 0.0135], ["N", 0.3359, 0.4991, 0.0132], ["N", 0.502, 0.8327, 0.0159], ["N", 0.5046, 0.3305, 0.0137], ["N", 0.67, 0.6668, 0.0143], ["N", 0.8333, 0.9954, 0.0132], ["N", 0.6683, 0.1672, 0.0132], ["N", 0.8355, 0.4965, 0.0133], ["N", 0.0039, 0.8344, 0.0141], ["N", 0.9994, 0.3312, 0.0135], ["Ga", 0.1651, 0.6661, 0.0566], ["Ga", 0.333, 0.9994, 0.0563], ["Ga", 0.1674, 0.1662, 0.0562], ["Ga", 0.3336, 0.4995, 0.0564], ["Ga", 0.5008, 0.8338, 0.0575], ["Ga", 0.5011, 0.3323, 0.0562], ["Ga", 0.6675, 0.6673, 0.0567], ["Ga", 0.8335, 0.9995, 0.0561], ["Ga", 0.6672, 0.1677, 0.0559], ["Ga", 0.8335, 0.4986, 0.0559], ["Ga", 0.0009, 0.8339, 0.0564], ["Ga", 0.9996, 0.3336, 0.056], ["N", 0.0, 0.5, 0.0705], ["N", 0.1667, 0.8333, 0.0705], ["N", 0.0, 0.0, 0.0705], ["N", 0.1667, 0.3333, 0.0705], ["N", 0.3333, 0.6667, 0.0705], ["N", 0.3333, 0.1667, 0.0705], ["N", 0.5, 0.5, 0.0705], ["N", 0.6667, 0.8333, 0.0705], ["N", 0.5, 0.0, 0.0705], ["N", 0.6667, 0.3333, 0.0705], ["N", 0.8333, 0.6667, 0.0705], ["N", 0.8333, 0.1667, 0.0705], ["Ga", 0.0, 0.5, 0.1131], ["Ga", 0.1667, 0.8333, 0.1131], ["Ga", 0.0, 0.0, 0.1131], ["Ga", 0.1667, 0.3333, 0.1131], ["Ga", 0.3333, 0.6667, 0.1131], ["Ga", 0.3333, 0.1667, 0.1131], ["Ga", 0.5, 0.5, 0.1131], ["Ga", 0.6667, 0.8333, 0.1131], ["Ga", 0.5, 0.0, 0.1131], ["Ga", 0.6667, 0.3333, 0.1131], ["Ga", 0.8333, 0.6667, 0.1131], ["Ga", 0.8333, 0.1667, 0.1131], ["N", 0.1667, 0.6667, 0.1271], ["N", 0.3333, 1.0, 0.1271], ["N", 0.1667, 0.1667, 0.1271], ["N", 0.3333, 0.5, 0.1271], ["N", 0.5, 0.8333, 0.1271], ["N", 0.5, 0.3333, 0.1271], ["N", 0.6667, 0.6667, 0.1271], ["N", 0.8333, 1.0, 0.1271], ["N", 0.6667, 0.1667, 0.1271], ["N", 0.8333, 0.5, 0.1271], ["N", 0.0, 0.8333, 0.1271], ["N", 1.0, 0.3333, 0.1271], ["Ga", 0.1667, 0.6667, 0.1697], ["Ga", 0.3333, 1.0, 0.1697], ["Ga", 0.1667, 0.1667, 0.1697], ["Ga", 0.3333, 0.5, 0.1697], ["Ga", 0.5, 0.8333, 0.1697], ["Ga", 0.5, 0.3333, 0.1697], ["Ga", 0.6667, 0.6667, 0.1697], ["Ga", 0.8333, 1.0, 0.1697], ["Ga", 0.6667, 0.1667, 0.1697], ["Ga", 0.8333, 0.5, 0.1697], ["Ga", 0.0, 0.8333, 0.1697], ["Ga", 1.0, 0.3333, 0.1697], ["N", 0.0, 0.5, 0.1836], ["N", 0.1667, 0.8333, 0.1836], ["N", 0.0, 0.0, 0.1836], ["N", 0.1667, 0.3333, 0.1836], ["N", 0.3333, 0.6667, 0.1836], ["N", 0.3333, 0.1667, 0.1836], ["N", 0.5, 0.5, 0.1836], ["N", 0.6667, 0.8333, 0.1836], ["N", 0.5, 0.0, 0.1836], ["N", 0.6667, 0.3333, 0.1836], ["N", 0.8333, 0.6667, 0.1836], ["N", 0.8333, 0.1667, 0.1836], ["Ga", 0.0, 0.5, 0.2262], ["Ga", 0.1667, 0.8333, 0.2262], ["Ga", 0.0, 0.0, 0.2262], ["Ga", 0.1667, 0.3333, 0.2262], ["Ga", 0.3333, 0.6667, 0.2262], ["Ga", 0.3333, 0.1667, 0.2262], ["Ga", 0.5, 0.5, 0.2262], ["Ga", 0.6667, 0.8333, 0.2262], ["Ga", 0.5, 0.0, 0.2262], ["Ga", 0.6667, 0.3333, 0.2262], ["Ga", 0.8333, 0.6667, 0.2262], ["Ga", 0.8333, 0.1667, 0.2262], ["N", 0.1667, 0.6667, 0.2402], ["N", 0.3333, 1.0, 0.2402], ["N", 0.1667, 0.1667, 0.2402], ["N", 0.3333, 0.5, 0.2402], ["N", 0.5, 0.8333, 0.2402], ["N", 0.5, 0.3333, 0.2402], ["N", 0.6667, 0.6667, 0.2402], ["N", 0.8333, 1.0, 0.2402], ["N", 0.6667, 0.1667, 0.2402], ["N", 0.8333, 0.5, 0.2402], ["N", 0.0, 0.8333, 0.2402], ["N", 1.0, 0.3333, 0.2402], ["H", 0.3333, 1.0, 0.2624], ["H", 0.1667, 0.1667, 0.2624], ["H", 0.3333, 0.5, 0.2624], ["H", 0.5, 0.8333, 0.2624], ["H", 0.6667, 0.6667, 0.2624], ["H", 0.6667, 0.1667, 0.2624], ["H", 0.8333, 0.5, 0.2624], ["H", 0.0, 0.8333, 0.2624], ["H", 1.0, 0.3333, 0.2624], ["O", 0.5824, 0.723, 0.8545], ["O", 0.0677, 0.7329, 0.8969], ["Ti", 0.5736, 0.6931, 0.8151], ["Y", 0.2854, 0.9687, 0.6794], ["O", 0.9485, 0.3565, 0.7645], ["Y", 0.7669, 0.1059, 0.8676], ["O", 0.8306, 0.1474, 0.9597], ["O", 0.552, 0.0016, 0.854], ["O", 0.8282, 0.3997, 0.85], ["O", 0.1757, 0.0538, 0.8449], ["O", 0.7122, 0.6534, 0.8174], ["Y", 0.0349, 0.3714, 0.678], ["O", 0.6287, 0.928, 0.907], ["O", 0.9855, 0.5181, 0.6522], ["O", 0.5486, 0.4814, 0.7114], ["O", 0.8023, 0.7733, 0.9115], ["O", 0.8442, 0.1803, 0.6527], ["O", 0.6258, 0.1285, 0.7631], ["O", 0.0805, 0.4702, 0.8971], ["Y", 0.5153, 0.4622, 0.7567], ["O", 0.3372, 0.982, 0.7895], ["O", 0.1584, 0.8155, 0.9596], ["O", 0.4399, 0.5319, 0.7975], ["O", 0.9344, 0.0725, 0.7555], ["O", 0.6722, 0.5068, 0.8858], ["Ti", 0.5382, 0.8787, 0.6848], ["O", 0.0098, 0.0019, 0.9586], ["Y", 0.4203, 0.0772, 0.743], ["Y", 0.0347, 0.5814, 0.8575], ["Y", 0.901, 0.3129, 0.9288], ["O", 0.8474, 0.6661, 0.9618], ["O", 0.795, 0.1467, 0.8178], ["O", 0.3917, 0.67, 0.9116], ["Ti", 0.8728, 0.0254, 0.6776], ["Y", 0.3159, 0.6452, 0.7286], ["O", 0.6923, 0.0251, 0.7], ["O", 0.2902, 0.4386, 0.7463], ["O", 0.9683, 0.7066, 0.8273], ["Y", 0.3239, 0.164, 0.8069], ["Y", 0.5146, 0.1376, 0.9313], ["O", 0.0613, 0.5182, 0.8136], ["O", 0.4155, 0.1642, 0.8933], ["Y", 0.7718, 0.7124, 0.8654], ["Y", 0.8301, 0.3575, 0.8031], ["O", 0.4791, 0.1703, 0.6997], ["Y", 0.1559, 0.206, 0.7434], ["Ti", 0.8685, 0.6772, 0.7929], ["O", 0.7113, 0.2287, 0.9005], ["O", 0.2812, 0.5507, 0.8523], ["Y", 0.6117, 0.3042, 0.8664], ["Y", 0.4497, 0.3347, 0.6744], ["Y", 0.2564, 0.9518, 0.8777], ["Y", 0.206, 0.4542, 0.7934], ["Y", 0.816, 0.9701, 0.9329], ["Y", 0.9849, 0.8527, 0.7315], ["Y", 0.6815, 0.6687, 0.6832], ["Y", 0.8154, 0.1629, 0.7386], ["Y", 0.3519, 0.5096, 0.9428], ["O", 0.3987, 0.8799, 0.7095], ["Y", 0.4329, 0.7843, 0.8705], ["O", 0.0159, 0.4977, 0.9575], ["Ti", 0.1929, 0.4132, 0.8772], ["O", 0.6314, 0.8213, 0.9599], ["O", 0.6775, 0.3379, 0.9557], ["O", 0.3113, 0.1419, 0.6505], ["O", 0.9372, 0.1472, 0.9022], ["O", 0.1959, 0.3734, 0.6519], ["O", 0.1018, 0.7984, 0.7003], ["O", 0.7597, 0.499, 0.7752], ["O", 0.673, 0.8599, 0.6545], ["O", 0.1139, 0.5436, 0.7099], ["O", 0.147, 0.8077, 0.6479], ["Ti", 0.0547, 0.0835, 0.8671], ["O", 0.1494, 0.2134, 0.7928], ["O", 0.0205, 0.709, 0.7655], ["O", 0.5058, 0.9804, 0.9614], ["O", 0.6309, 0.3383, 0.6503], ["O", 0.1719, 0.326, 0.9603], ["O", 0.1951, 0.0397, 0.7279], ["O", 0.2848, 0.3658, 0.9043], ["O", 0.2857, 0.6699, 0.7743], ["O", 0.8542, 0.6223, 0.7045], ["O", 0.5194, 0.4988, 0.9609], ["O", 0.9929, 0.1769, 0.7022], ["Y", 0.0009, 0.8233, 0.9329], ["O", 0.6287, 0.8627, 0.7992], ["Y", 0.9, 0.0269, 0.7999], ["Y", 0.183, 0.755, 0.7992], ["O", 0.368, 0.8891, 0.9115], ["O", 0.5058, 0.7152, 0.7003], ["O", 0.8805, 0.8329, 0.7777], ["O", 0.8319, 0.3238, 0.7071], ["O", 0.3534, 0.1617, 0.9589], ["Y", 0.6699, 0.203, 0.6761], ["Ti", 0.9859, 0.6741, 0.6717], ["Ti", 0.4974, 0.8416, 0.9363], ["O", 0.0953, 0.2588, 0.854], ["O", 0.8429, 0.8794, 0.7016], ["O", 0.5261, 0.5281, 0.6502], ["O", 0.9825, 0.0158, 0.6507], ["O", 0.1013, 0.0107, 0.9002], ["O", 0.3949, 0.2466, 0.7627], ["Y", 0.931, 0.5132, 0.7353], ["O", 0.8844, 0.9663, 0.8519], ["Y", 0.6879, 0.5306, 0.9333], ["O", 0.3397, 0.6852, 0.9629], ["Y", 0.2, 0.1768, 0.9336], ["Y", 0.179, 0.6716, 0.9299], ["Y", 0.5576, 0.0281, 0.8063], ["O", 0.5375, 0.2272, 0.822], ["O", 0.254, 0.7923, 0.8471], ["O", 0.4881, 0.9783, 0.654], ["O", 0.8526, 0.692, 0.6503]]}, "definitions": "The barrier for holes is the channel's valence edge less the insulator's, and that for electrons is the insulator's conduction edge less the channel's. By our own rule, the glass's valence edge passes over one filled level for every 20 anions, which in oxides usually puts it 0.2 to 0.7 eV under the highest, and with nitrogen can put it further. Its conduction edge passes over up to as many empty levels that are spread over fewer than ten atoms.", "run_times": ["r²SCAN and HSE06 on the channel's crystal (4 atoms): 11 s on 16 vCPUs (Intel Xeon).", "melt, quench and vibrations of the glass with PET-MAD, 6 runs (104 atoms): 2,164 to 2,673 s each on 4 vCPUs (AMD EPYC).", "r²SCAN relaxation of the glass in the DFT code, 6 runs (104 atoms): 203 to 1,506 s each on 16 vCPUs (AMD EPYC, Intel Xeon).", "levels of the glass in the DFT code, once with HSE06 and twice with dielectric-dependent PBE0, 6 runs (104 atoms): 273 to 730 s each on 16 vCPUs (AMD EPYC, Intel Xeon).", "melt and quench of the insulator on the channel with PET-MAD, 10 runs (281 atoms): 1,304 to 1,877 s each on 16 vCPUs (AMD EPYC).", "r²SCAN relaxation of the stack in the DFT code, 10 runs (371 atoms): 334 to 1,432 s each on 16 vCPUs (AMD EPYC, Intel Xeon)."]}